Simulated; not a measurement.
{"formula": "LiGaPaBr6", "space_group": "P-31c", "property": "effective masses", "method": {"name": "r²SCAN+rVV10 without spin–orbit coupling or phonons, as the bare bands' conductivity masses, averaged over each edge's carriers at 300 K", "program": "The DFT code and BoltzTraP2 26.3.1"}, "notes": ["A carrier's mass is the harmonic mean over directions.", "The distance to the next band is the least at one k-point, among the states within 0.1 eV of the edge.", "A density-of-states mass is that of one band with both spins which would hold as many carriers.", "The moments are held in their order, which a real crystal may have lost at 300 K. Another order, even of nearly the same energy, can halve or double a heavy mass.", "Values are capped at 50 mₑ. A heavier mass is only rough, and the interpolation's noise can make it far too light.", "In reality an actinide's 5f bands are much changed by spin–orbit coupling and by correlation, which are left out, so the figures for any edge that is made of them are only a rough guide.", "The remaining notes are on the crystal's structure and ground state.", "Few compounds of Pa have been made, so a missing competing phase is likelier than usual.", "A partly filled 5f shell has several states in r²SCAN, and a calculation can end in one that is up to 0.1 eV per atom above the lowest, with another gap and another ranking of the magnetic orders.", "r²SCAN puts the filled 5f levels of protactinium too high and the empty ones too low, so the real gap may be much wider than r²SCAN's, as it was by 1.5 to 2 eV in our tests of three dioxides.", "With spin–orbit coupling a gap in r²SCAN+rVV10 is usually too narrow, so it needn't be nearer the real one than the gap without.", "r²SCAN+rVV10 can choose the wrong magnetic order, or give one to a crystal that really has none."], "caution": "Some of these results are doubtful; see the notes after them.", "values": {"electron_mass_mₑ": 24, "electron_masses_by_direction_mₑ": {"in the ab plane": 22, "along c": 29}, "electron_density_of_states_mass_mₑ": 16, "effective_density_of_conduction_states_at_300_K_per_cm3": 1.6e+21, "conduction_bottom_at": "M", "distance_to_the_next_conduction_band_of_its_spin_eV": 0.0, "distance_to_the_conduction_bottom_of_the_other_spin_eV": 0.4, "hole_mass_mₑ": "over 50", "hole_masses_by_direction_mₑ": {"in the ab plane": "over 50", "along c": "over 50"}, "hole_density_of_states_mass_mₑ": 22, "effective_density_of_valence_states_at_300_K_per_cm3": 2.5e+21, "valence_top_at": "Γ", "distance_to_the_next_valence_band_of_its_spin_eV": 0.0, "distance_to_the_valence_top_of_the_other_spin_eV": 1.04}, "structure": {"cell": {"a": 7.056, "c": 13.28}, "sites": [["Li", "2c", "1/3", "2/3", 0.25], ["Ga", "2b", 0, 0, 0], ["Pa", "2d", "2/3", "1/3", 0.25], ["Br", "12i", 0.007, 0.3613, 0.1299]], "relaxed_in": "r²SCAN+rVV10", "starting_structure": "a calculated one from the Alexandria database"}, "ground_state": {"method": "r²SCAN+rVV10", "program": "dft", "energy_above_hull_meV_per_atom": 43, "magnetic_order": "ferromagnetic", "kind_of_order_is_decided_in_this_method": false}, "notes_on_the_results": {"notes": ["The valence band comes within 0.02 eV of its top at M too.", "Holes, whose edge lies at Γ: 3800 mₑ in the ab plane and 1500 along c, with a harmonic mean of 2500. Their band comes within 0.02 eV of that edge at M, where the gap counts as direct. Their density-of-states mass, that of one band with both spins which would hold as many carriers as all their valleys do, is 21.7 mₑ. At the edge's own wavevector, the next band of its spin lies 0.01 eV lower. Among the states within 0.1 eV of the edge, that vertical distance falls to zero. The other spin's edge lies about 1.04 eV lower.", "HSE06 puts a band edge in another valley, so the masses may differ from these.", "The gap of these bands, 1.22 eV, is well under HSE06's, 3.21, so their edges may be other states than the real ones, or have other shapes.", "A check of the slopes at some points suggests that the interpolation makes the electrons about 12% too heavy.", "The remaining notes are on the crystal's structure and ground state.", "The ground state's moments on protactinium are the spins alone, without the orbital moments that spin–orbit coupling brings. The real moments on protactinium, and their order, may be quite different, or they may vanish.", "The magnetic order is undecided, since the lowest states are too close to rank with confidence. The spins lie 7.1 Å or more apart and hardly couple, so they would be paramagnetic at all but the lowest temperatures."], "on_the_method": {"known_error": "We have no test on magnets or on bands as narrow as its electrons' and holes', whose masses depend strongly on the functional, and whose real carriers often hop as small polarons."}}, "run_times": {"this_property": ["r²SCAN+rVV10 single point with band energies, 4 runs (18 atoms, 75 k-points, spin-polarised): from 14 s (bands at 57 k-points) to 1.7 min (bands at 320 k-points) on 16 vCPUs, summing to 4.2 min.", "BoltzTraP2, band interpolation and Boltzmann transport (18 atoms, 20 bands, 41 irreducible k-points): 5 s on 4 vCPUs (Intel Xeon).", "Together these used 67 vCPU-minutes."]}}